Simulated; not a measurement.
{"formula": "CaNbSbO6", "space_group": "P-31c", "property": "elastic stiffness", "method": {"name": "r²SCAN, from the stresses under strains of about 1% with the atoms relaxed, at 0 K", "program": "dft", "known_error": "In our tests of r²SCAN on semiconductors and insulators without moments, the bulk modulus was typically 6% from the measured one (167 crystals), and the shear modulus 4%, mostly too high (57)."}, "notes": ["The constants are the independent ones, in Voigt's notation, with x along a and y in the plane of a and b.", "The first three moduli are a polycrystal's, as Hill's means of Reuss's and Voigt's bounds, and they give the sound speeds and the Debye temperature. The hydrostatic bulk modulus is a single crystal's, in the limit of zero pressure. The minimum conductivity is Cahill's estimate of what vibrations alone would carry in the same solid fully disordered, at high temperature, and isn't the crystal's.", "An elastically stable crystal can still have unstable vibrations.", "The values leave out spin–orbit coupling.", "The remaining notes are on the crystal's structure and ground state.", "In a wide-gap oxide of Ti, V, Nb, Ta, Mo or W, the gap in r²SCAN is typically 0 to 15% below the measured edge of absorption, by our tests."], "structure": {"cell": {"a": 5.291, "c": 9.946}, "sites": [["Ca", "2b", 0, 0, 0], ["Nb", "2c", "1/3", "2/3", 0.25], ["Sb", "2d", "2/3", "1/3", 0.25], ["O", "12i", 0.0016, 0.3717, 0.6413]], "relaxed_in": "r²SCAN", "starting_structure": "a calculated one from the Alexandria database"}, "values": {"bulk_modulus_GPa": 107, "shear_modulus_GPa": 50.7, "young_modulus_GPa": 131, "poisson_ratio": 0.3, "elastically_stable": true, "elastic_constants_GPa": {"C11": 248, "C12": 126, "C13": 57.7, "C33": 108, "C44": 43.4, "C15": 12.1}, "density_g_per_cm3": 4.83, "hydrostatic_bulk_modulus_GPa": 94.1, "bulk_modulus_bounds_GPa": [94.1, 121], "shear_modulus_bounds_GPa": [47.7, 53.7], "universal_anisotropy_index": 0.92, "bulk_over_shear_modulus": 2.12, "young_moduli_along_x_y_z_GPa": [168, 168, 90.4], "linear_compressibilities_along_x_y_z_per_TPa": [1.49, 1.49, 7.65], "longitudinal_sound_speed_km_per_s": 6.02, "transverse_sound_speed_km_per_s": 3.24, "mean_sound_speed_km_per_s": 3.62, "debye_temperature_K": 454, "minimum_lattice_thermal_conductivity_W_per_m_K": 1.2}, "ground_state": {"method": "r²SCAN", "program": "dft", "energy_above_hull_meV_per_atom": 68, "magnetic_order": "none"}, "run_times": {"this_property": ["r²SCAN relaxation in a fixed cell for the elastic constants, 5 runs (18 atoms, 75 k-points): from 5 s (1 step) to 13 s (6 steps) on 16 vCPUs, summing to 53 s."]}}